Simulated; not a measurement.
{"formula": "ZrNi2Zn", "space_group": "Fm-3m", "property": "Bader charges", "method": {"name": "r²SCAN, with Bader's analysis of the density", "program": "our DFT code", "known_error": "In our tests on over 100 crystals, our DFT code's and VASP's mean charges of an element differed by 0.01 e in the median, and by about 0.3 e at most, in perchlorates, where our DFT code's match a calculation with all the electrons."}, "notes": ["A Bader charge is not an oxidation state: in a salt it's usually smaller, and in an alloy it also counts how the atoms share the space.", "Our own script averages the atoms' charges, and gives any maximum of the density on a bond between two like atoms of a non-metal or metalloid to those atoms.", "Electrons between the atoms, as in an electride, count as an atom's unless the density has a maximum there."], "caution": "The crystal's structure or ground state is in some doubt; see the notes after the results.", "structure": {"cell": {"a": 6.049}, "sites": [["Zr", "4a", 0, 0, 0], ["Ni", "8c", 0.25, 0.25, 0.25], ["Zn", "4b", 0.5, 0.5, 0.5]], "relaxed_in": "r²SCAN", "starting_structure": "a calculated one from the Materials Project"}, "values": {"mean_charges_e": {"Zr": 1.55, "Ni": -0.75, "Zn": -0.05}, "mean_basin_volumes_Å3": {"Zr": 12.8, "Ni": 14.6, "Zn": 13.2}}, "ground_state": {"method": "r²SCAN", "program": "our DFT code", "energy_above_hull_meV_per_atom": 39, "magnetic_order": "none"}, "notes_on_the_results": {"notes": ["The remaining notes are on the crystal's structure and ground state.", "The crystal lies 39 meV per atom above another structure of this formula, one built by analogy with a form of HfNi₂Zn, in space group P6_3/mmc."]}, "run_times": {"this_property": ["Our DFT code, r²SCAN single point with Bader charges (4 atoms, 16×16×16 k-mesh): 11 s on 4 vCPUs (AMD EPYC)."]}}